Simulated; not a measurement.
{"formula": "Ge5Te4Se", "space_group": "C2/m", "property": "infrared spectrum", "method": {"name": "r²SCAN+rVV10, from the harmonic vibrations at Γ and the Born charges, with the response to a field in r²SCAN", "program": "dft", "known_error": "In our tests of r²SCAN on 200 measured infrared and Raman lines of 41 crystals, half of the frequencies were within 1.6% and nine in ten within 7%, soft ones worst, but no intensity was compared with a measurement."}, "notes": ["By symmetry, the optical modes are 8Ag + 4Bg, seen in Raman spectra alone; and 5Au + 10Bu, seen in infrared spectra alone.", "The lines are at their harmonic, transverse frequencies, and a negative one is imaginary. Stability away from Γ wasn't calculated. Intensities are areas, averaged over directions and for a mole of the formula as it's written. A relative one has the largest as 100, and is null where symmetry forbids the line. Brackets give the direction of the field that is absorbed. Only the main shares of the kinetic energy are given.", "The remaining notes are on the crystal's structure and ground state.", "With spin–orbit coupling a gap in r²SCAN+rVV10 is usually too narrow, so it needn't be nearer the real one than the gap without."], "caution": "Some of these results are doubtful; see the notes after them.", "values": {"infrared_active_lines": 15, "strongest_line_cm-1": null}, "structure": {"cell": {"a": 13.752, "b": 4.152, "c": 10.154, "beta": 119.47}, "sites": [["Ge", "2a", 0, 0, 0], ["Ge", "4i", 0.1961, 0, 0.7915], ["Ge", "4i", 0.4053, 0, 0.5943], ["Te", "4i", 0.1962, 0, 0.3038], ["Te", "4i", 0.3963, 0, 0.0964], ["Se", "2c", 0, 0, 0.5]], "relaxed_in": "r²SCAN+rVV10", "starting_structure": "a calculated one from the Alexandria database"}, "ground_state": {"method": "r²SCAN+rVV10", "program": "dft", "energy_above_hull_meV_per_atom": 61, "magnetic_order": "none"}, "notes_on_the_results": {"notes": ["In r²SCAN+rVV10 the least direct gap is only 0.13 eV, under our limit of 0.3 eV, below which the response to a field may not be converged. So the spectrum's numbers are only as calculated, and the instability is unsure too. None but the number of lines counts as a value.", "The mode at 110i cm⁻¹ would give the strongest line if its frequency were real. The second strongest line, at 103i cm⁻¹, is 98% as strong as the strongest, so a small error could make them change places.", "The Born charges, as means over directions and each element's atoms, are 9.87 for Ge, −9.76 for Te and −10.28 for Se.", "An imaginary frequency means that in r²SCAN+rVV10 the crystal would distort along that vibration. Moving the atoms along the vibration at 110i cm⁻¹ would lower the space group to C2.", "Spin–orbit coupling closes the gap in r²SCAN+rVV10, so these values, which leave it out, may be far off.", "The remaining notes are on the crystal's structure and ground state.", "In r²SCAN+rVV10, a gap as narrow as this crystal's is often half the real one, or less."]}, "run_times": {"this_property": ["r²SCAN+rVV10 finite-difference Γ-point phonons with their ground state (10 atoms, 144 k-points): 2.4 min on 16 vCPUs (AMD EPYC).", "r²SCAN DFPT permittivity and Born charges with their ground state (10 atoms, 144 k-points, 735-point k-mesh for the density and further k-points of its own for the field's response): 25 min on 16 vCPUs (AMD EPYC).", "Together these used 7.3 vCPU-hours."]}}